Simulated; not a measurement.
{"formula": "TlS", "space_group": "R-3m", "property": "optical response and colour of a metal", "method": {"name": "r²SCAN+rVV10", "program": "dft", "known_error": "In our tests on 21 metals, its reflectance near 633 nm missed the measured one by 4 percentage points in the median, but by 19 to 28 in copper, TiN and AuAl₂, and in an earlier test by 38 in VN."}, "notes": ["The spectrum is that of independent particles, without local fields or spin–orbit coupling. The free electrons' damping isn't calculated, but taken as 0.1 eV. The transitions between bands are smeared by 0.1 eV, and their lifetimes, which would smooth peaks and dips, are left out.", "A reflectance is a flat surface's at normal incidence, and the colour is that of its mirror reflection in daylight. They and ε are means over polarisations. The film is free-standing and has that mean ε, and the sunlight is AM1.5G. The sphere is far smaller than the wavelength, and a value for a range is a mean over photon energy. The dip is the lowest clear local minimum from 390 to 750 nm, and its place is only rough."], "caution": "Some of these results are doubtful; see the notes after them.", "values": {"unscreened_plasma_energy_of_free_electrons_eV": null, "polarisation_of_plasmon_and_onset": "none, as they are those of the mean ε", "lowest_plasmon_eV": null, "interband_onset_eV": 0.9, "reflectance_percent": {"450 nm": 44, "550 nm": 34, "633 nm": 33, "650 nm": 34}, "permittivity_at_633_nm": {"ε1": 6.6, "ε2": 8.5}, "dip_in_reflectance": {"wavelength_nm": 610, "reflectance_percent": 32}, "interband_ε2": {"0.5 eV": 0.53, "0.75 eV": 0.65, "1 eV": 2.7, "1.25 eV": 11, "1.5 eV": 19, "2 eV": 8.0, "3 eV": 10, "5 eV": 6.8}, "colour_CIELAB": {"L*": 65, "a*": 0, "b*": -10, "C*": 10}, "sunlight_absorbed_by_an_opaque_piece_percent": 59, "daylight_through_a_10_nm_film_percent": 44, "width_of_hyperbolic_range_eV": 0.0, "absorption_of_a_small_sphere_in_water_um2_per_um3": {"400 to 700 nm": 11, "700 to 1350 nm": 3.3}, "mean_interband_ε2_from_800_to_2500_nm": 6.5}, "structure": {"cell": {"a": 3.974, "c": 21.677}, "sites": [["Tl", "3a", 0, 0, 0], ["Tl", "3b", 0, 0, 0.5], ["S", "6c", 0, 0, 0.2359]], "relaxed_in": "r²SCAN+rVV10", "starting_structure": "a calculated one from the Materials Project"}, "ground_state": {"method": "r²SCAN+rVV10", "program": "dft", "energy_above_hull_meV_per_atom": 3, "magnetic_order": "none"}, "notes_on_the_results": {"notes": ["In this method it is a semimetal, whose few free carriers depend on how the Fermi level is smeared. Their plasma energy comes out about 1.2 eV (0.8 across c and 1.6 along c), which is too rough to count as a value, and the plasmon gets none either.", "Up to 8 eV, the mean ε₂ of the transitions between bands has local peaks of 20 at 1.6 eV, 16 at 2.7 eV and 14 at 3.5 eV. It first reaches 1 at 0.90 eV.", "At 633 nm, by axis, ε is 7.4 + 10i across c and 5.1 + 4.9i along c. Depending on the polarisation, it reflects 37% across c and 24% along c, a contrast of 13 points.", "Between 0.5 and 5 eV, a small sphere of it in water absorbs with its most prominent peak at 1.81 eV, where its cross-section for each volume is 12 μm² per μm³ and ε is 1.6 + 7.4i for the polarisation that absorbs most. By 5 eV that cross-section has risen further, to 72. The sphere's plasmon needs ε₁ near −3.5 and a small ε₂.", "From 4.01 eV to 4.55 eV, ε₁ is negative for one polarisation and positive for another, and that is the widest of several such stretches. But to count as hyperbolic it has to be larger in size than ε₂ in both, and no such range is 0.05 eV wide. Within that stretch it comes nearest at 4.37 eV, where ε is 2.0 + 11i across c and −2.1 + 12i along c."]}, "run_times": {"this_property": ["r²SCAN+rVV10 single point with independent-particle optics (4 atoms, 722 k-points, 29 empty bands, k·p interpolation between the k-points): 14 min on 4 vCPUs (AMD EPYC)."]}}